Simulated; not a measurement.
{"formula": "Ag2VI3O11", "space_group": "Pbca", "property": "a calculation that gave no result", "of": "relaxed structure and ground state", "method": {"name": "r²SCAN", "program": "VASP 6.6.1", "in_general": "The crystal is relaxed with density functional theory in VASP, a plane-wave PAW code, using r²SCAN, a meta-GGA functional, with spin. DFT starts from a learned potential's guess (PET-MAD or PET-OMat) where that lies near the starting structure, and from the starting structure too where the guess goes far. A few collinear magnetic orders are tried wherever a moment survives, and the relaxation keeps the starting symmetry unless such an order lowers it. All this is at 0 K, for perfectly ordered crystals, without zero-point energy, spin–orbit coupling, a Hubbard U or long-range dispersion forces. VASP gives the energies, forces and stresses, and our own optimiser moves the atoms and the cell, with the stress corrected for the finite cutoff."}, "notes": ["Its times may leave out other runs that it had begun."], "structure": {"relaxed_in": null, "starting_structure": "a measured one from the Crystallography Open Database", "before_relaxation": {"space_group": "Pbca", "cell": {"a": 7.172, "b": 35.245, "c": 7.776}, "sites": [["Ag", "8c", 0.0529, 0.0834, 0.2249], ["Ag", "8c", 0.0536, 0.2385, 0.7829], ["V", "8c", 0.0485, 0.5805, 0.7778], ["I", "8c", 0.1777, 0.6847, 0.0531], ["I", "8c", 0.1871, 0.6484, 0.5332], ["I", "8c", 0.2482, 0.0076, 0.0165], ["O", "8c", 0.0179, 0.1196, 0.8801], ["O", "8c", 0.0458, 0.6867, 0.4612], ["O", "8c", 0.0545, 0.5301, 0.9022], ["O", "8c", 0.0561, 0.0369, 0.9447], ["O", "8c", 0.0747, 0.1869, 0.4173], ["O", "8c", 0.0835, 0.6055, 0.947], ["O", "8c", 0.1813, 0.6896, 0.8229], ["O", "8c", 0.202, 0.6213, 0.3351], ["O", "8c", 0.2211, 0.5312, 0.2225], ["O", "8c", 0.2207, 0.7336, 0.1053], ["O", "8c", 0.2348, 0.0738, 0.6925]]}}, "notes_on_the_results": {"notes": ["It was stopped before it finished."]}, "run_times": {"this_calculation": ["The learned potential PET-OMat, first guess at the structure, which DFT may not use (136 atoms): 37 s on 4 vCPUs (AMD EPYC).", "VASP, r²SCAN single point, 2 runs (136 atoms, 9 k-points, spin-polarised, light settings): 3.9 to 4.0 h each on 16 vCPUs (AMD EPYC).", "The learned potential PET-OMat, finite-difference Hessian to precondition DFT's relaxation, 3 runs (136 atoms): 36 to 52 s each on 4 vCPUs (AMD EPYC), summing to 2.2 min.", "VASP, r²SCAN relaxation, unfinished, 2 runs (136 atoms): 10 h (12 k-points) and 10 h (9 k-points) on 32 vCPUs (AMD EPYC).", "VASP, r²SCAN relaxation (136 atoms, 4 k-points, 6 steps): 4.6 h on 32 vCPUs (AMD EPYC).", "Together these used 914 vCPU-hours."]}}